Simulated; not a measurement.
{"formula": "Mn2CuZn9", "space_group": "P-1", "property": "Bader charges", "method": {"name": "r²SCAN, with Bader's analysis of the density", "program": "our DFT code", "known_error": "In our tests on over 100 crystals, our DFT code's and VASP's mean charges of an element differed by 0.01 e in the median, and by about 0.3 e at most, in perchlorates, where our DFT code's match a calculation with all the electrons."}, "notes": ["Sites are numbered by element in the order of the structure's list, and are given only where an element's atoms differ by 0.05 e or more.", "A Bader charge is not an oxidation state: in a salt it's usually smaller, and in an alloy it also counts how the atoms share the space.", "Our own script averages the atoms' charges, and gives any maximum of the density on a bond between two like atoms of a non-metal or metalloid to those atoms.", "Electrons between the atoms, as in an electride, count as an atom's unless the density has a maximum there.", "The remaining notes are on the crystal's structure and ground state.", "A non-collinear magnetic order, of which none was calculated, may be lower.", "r²SCAN can give a metal moments that are too large, or that the real one lacks, and can choose the wrong order."], "values": {"mean_charges_e": {"Mn": 0.35, "Cu": -0.23, "Zn": -0.05}, "charges_of_unlike_sites_e": {"Zn1": -0.09, "Zn2": -0.03, "Zn3": -0.08, "Zn4": -0.06, "Zn5": -0.02}, "mean_basin_volumes_Å3": {"Mn": 12.9, "Cu": 13.6, "Zn": 14.0}}, "structure": {"cell": {"a": 4.647, "b": 5.975, "c": 6.058, "alpha": 84.24, "beta": 83.1, "gamma": 83.53}, "sites": [["Mn", "2i", 0.2559, 0.9145, 0.5824], ["Cu", "1a", 0, 0, 0], ["Zn", "1h", 0.5, 0.5, 0.5], ["Zn", "2i", 0.0117, 0.3229, 0.6693], ["Zn", "2i", 0.2416, 0.2496, 0.2469], ["Zn", "2i", 0.2521, 0.5892, 0.9155], ["Zn", "2i", 0.4903, 0.8374, 0.1649]], "relaxed_in": "r²SCAN", "starting_structure": "a calculated one from the Alexandria database"}, "ground_state": {"method": "r²SCAN", "program": "our DFT code", "energy_above_hull_meV_per_atom": 58, "magnetic_order": "antiferromagnetic"}, "run_times": {"this_property": ["Our DFT code, r²SCAN single point with Bader charges (24 atoms, 288 k-points, spin-polarised): 2.0 min on 16 vCPUs (AMD EPYC)."]}}